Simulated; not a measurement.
{"title": "A matched pair for the selective deposition of HfO₂: Hf(NO₃)₄, with aniline as the inhibitor, on W(110) and on SiO₂", "precursor": "Hf(NO₃)₄ [tetrakis(nitrato)hafnium]", "inhibitor": "aniline", "co-reactant": "H₂O [water]", "series": ["Selective deposition: each precursor, after aniline, on two surfaces. The first is bare W(110), and the second is amorphous SiO₂ with 4.1 OH per nm²", "Selective deposition: Hf(NO₃)₄ [tetrakis(nitrato)hafnium], after each inhibitor, on two surfaces. The first is bare W(110), and the second is amorphous SiO₂ with 4.1 OH per nm²"], "method": "Plane-wave PAW DFT, on periodic slabs. Learned potentials quenched any glass and proposed the poses and paths, and r²SCAN+rVV10 refined the lowest, so it gives the structures, bond lengths and charges. The other functionals' energies are single points on those structures, with hybrids only where the slab has a gap. A lower pose or path may exist, and only a few sorts of first reaction were searched. On a layer those were up to three sorts at what is left of the surface, and one attack on the inhibitor.", "known_errors": "Such calculations failed our test of whether they predict a measured selectivity. A kinetic rule, which we fixed beforehand, turned their energies into a call of growth on one surface, on the other, or with no selectivity. It was right for 22 of 50 published cases (44%), where always saying “no selectivity” is right for 25. Of the 25 selective cases it got 6 and had 3 backwards, and it called 9 of the other 25 selective. Where all the functionals agreed it was right for 19 of 38. On 24 further cases it got 11, as does that same guess. This tests the slabs, the energies and that rule together, and says nothing of any one energy's accuracy. The simpler comparisons of rates that are given here weren't tested themselves, and neither they nor the methods' agreement should be read as a forecast of whether or where a film grows. Each surface is one small, ideal patch, which is taken to stay as it is. A rate is that of the most reactive site that was found, however scarce, so a face with few such sites can seem as reactive as one with many. Steps, grain boundaries, dirt, later reactions, the precursor's decomposition in the gas and the growth of nuclei are left out, so a ratio of first steps' rates isn't a film's selectivity. This method's transition states missed our check against measurements: r²SCAN+rVV10 put 18 of 19, mostly of small molecules on silicon and metals, lower against the gas than experiments do, and was off by 0.38 eV on average (76% of their mean size, or 3.7 decades in a rate at 250 °C), and rev-vdW-DF2 by 0.30 eV (59%). A second check judged r²SCAN+rVV10's mean errors by pass marks that we fixed beforehand. Its measurements are mostly of small molecules, and its desorptions mostly of weakly bound ones, near 200 K. The 55 free-energy barriers to desorption from metals were 22% off, mostly too high, which passes, but is no better than guessing one value for all (rev-vdW-DF2 was 30% off, mostly too low, and misses). Without Au and Ag r²SCAN+rVV10's error is 32%, which would miss. The 31 on bare oxides and graphite were 18% off, which passes (rev-vdW-DF2 was 29% off, and misses). The 20 prefactors of desorption were 1.5 decades off, mostly too high, which only just passes, but is no better than guessing one value for all. The 16 free-energy barriers to a first reaction on metals were 26% off, mostly too low, which misses (rev-vdW-DF2 was 26% off, mostly too low, and misses). The 14 free-energy barriers to a layer's decomposition on metals were 51% off, mostly too high, which misses, and is no better than guessing one value for all (rev-vdW-DF2 was 50% off, and misses). The worst was four times too high, in a perfect layer that left its fragments no free site, and 3 more layers gave no value. The 10 chances that a precursor reacts at a collision were 4.2 decades off, too high in 8, which misses, and is no better than guessing one value for all (rev-vdW-DF2 was 4.0 decades off, too high in 8, and misses). About half of those references are our estimates from the dose that saturates a face, whereas the calculation is for its best site. The 12 chances that H₂ or CH₄ reacts at a collision with a metal were 1.6 decades off, too high in 12, which passes (rev-vdW-DF2 was 1.0 decades off, too high in 10, and passes). The 43 full layers' densities were 27% off, which misses. On metals the outcome was right for 42 of 43 molecules that react on heating, and 18 of 27 that leave whole, which misses. Another 5 of its slowest cases hadn't ended. No rate was checked for a precursor of Mo, Ru or Hf, on a native oxide, or for any precursor on a layer. The SiO₂ slab isn't in its lowest form. The values here count from the slab as it was prepared, unless they say otherwise.", "definitions": "Energies are electronic ones, in eV, with no zero-point term. A binding energy, a top and a reaction energy count from the surface and the molecule apart, and are negative where they lie lower. A reaction's top is its highest saddle, or what stands in for one, and its products may lie higher still. Its barrier is that top above the whole molecule's bound state, as it's given. No barrier was searched between that state and the gas or a path's start, so the desorption barrier is taken as the binding's size. A reaction's values are those of the site where its path was followed, and its product may lie lower at another. A table of the fastest reaction's rates takes each method's own fastest at each temperature. But on a layer each reaction's way in from the gas was followed too, and gives the top where it's the harder step. A layer's loss counts from the intact layer, with any co-reactant apart. It's that of one of the better-held molecules, so a weaker one may go sooner, and the last ones later. A method that has no value for it is given r²SCAN+rVV10's in the fates. Those and the uptakes are a freshly dosed layer's, before any co-reactant. A star marks what is bound to the surface, and ·H a molecule or ligand that has taken up a hydrogen.", "rates": {"about": "Rates are by transition-state theory, from each named method's energies on r²SCAN+rVV10's structures, with a value for each temperature. The spread is the range of the methods' logarithms. rev-vdW-DF2 and optB88-vdW are close kin, so their agreement shows little. Gases are ideal, with their translation, rigid rotation, symmetry number and spin. Calculated vibrations are r²SCAN+rVV10's harmonic ones, of the whole molecule and of the surface's light atoms that it engages. A small imaginary one counts as real, and any under 50 cm⁻¹ is raised to that. Estimated vibrations come from a rule of ours, which turns a gas's rigid motions into soft vibrations and is fitted to calculated ones, so their prefactors are only typical ones. On 919 calculated states, most of them outside that fit, it misses the free energy's thermal part by 12% on average (about 13-fold in a rate at 280 °C), and by far more with bulky ligands, so it's shifted to match a like calculated state where there is one. For a bulky precursor that is bonded or reacting on an insulator's layer, that shift instead comes from fits of ours to how tightly its structure is held, made on about 4,000 calculated states. With each face left out in turn, they miss those states' thermal part by 5% on average (about threefold in a rate at 250 °C). They're less sure in the most crowded states, and at a top that is no saddle. On a conductor's layer the same fits are used, and are less sure, since they were made on insulators. They're corrected there by half of their mean miss on the clean face, for that precursor or else for others. Every site is taken to cover 0.2 nm², to match the calculated one, to ignore its neighbours and to trap each molecule that strikes it while it's empty. Desorption follows from that by detailed balance. “At once” marks a constant over kT/h, about 10¹³ s⁻¹, where this theory fails and no spread is given. A reaction's rate is how fast an unreacted site is converted for good, if that were its only reaction. A product can fall back until its by-product leaves, or until a further step uses it up, which is assumed to take a second. Only the time that a site spends unreacted is counted, so a rate can exceed that step's. A reaction with no barrier, whose product lies below the bound molecule, is taken straight from the gas, with no wait as that molecule, so its rate is an upper limit. A layer's group that leaves as a molecule counts as lost only once it's in the gas. An H atom that splits off an arriving molecule on a metal is assumed not to return. The rate includes the wait for a molecule, so it can't exceed the collisions, and methods that all reach that limit may still differ on the barrier. Tunnelling, other conformers and a weakly bound molecule's free gliding are left out, so the spread isn't the whole error. These are single steps on an ideal face, and not rates of growth.", "celsius": [150, 250, 350], "pressures_Pa": {"precursor": 10, "inhibitor": 100, "co-reactant": 100}}, "surfaces": {"W(110)": {"is": "bare W(110)", "work_function_eV": {"r²SCAN+rVV10": 4.99}}, "SiO₂": {"is": "amorphous SiO₂ with 4.1 OH per nm²", "note": "This is one patch of 1.5 nm² of one glass, whose sites differ from each other and from other patches'. It has strained small rings, and hollows about 5 Å deep.", "slab's_band_edges_from_the_vacuum_eV": {"r²SCAN+rVV10": {"highest_filled": -8.15, "lowest_empty": -1.93}, "HSE06-D3(BJ)": {"highest_filled": -9.09, "lowest_empty": -1.75}}}}, "precursor_on_the_clean_surfaces": {"W(110)": {"cell": "1.13 nm², 64 atoms before the gas, 3×3 k-points and 540 eV", "doubts": ["Some of these results are doubtful; see the notes after them."], "whole_molecule": "No adsorbed state in which it stays whole is given.", "fastest_reaction_by_r²SCAN+rVV10_at_250_C": {"equation": "Hf(NO₃)₄ → HfN₃O₁₀* + O* + NO*, in which further bonds part too", "doubts": ["Some of these results are doubtful; see the notes after them."], "sort": "scission of its N–O bond", "bader_charge_of_the_gas's_atoms_at_its_end_e": -3.96, "reaction_energy_eV": {"r²SCAN+rVV10": -11.21, "rev-vdW-DF2": -10.42, "optB88-vdW": -10.83, "spread": "0.79 eV (7%)"}, "vibrations": "calculated", "notes_on_the_results": {"doubts": ["No barrier was found on the path to its product, so its rate is an upper limit.", "Bonds other than its own changed too, and the energies include that."]}}, "notes_on_the_results": {"doubts": ["No bound state of the whole molecule was found, as the poses that DFT relaxed reacted.", "The search for poses also met a reacted state (Hf(NO₃)₄ → HfN₃O₇* + NO* + O* + O* + O* + O*) at about -26.1 eV in r²SCAN+rVV10, below the bound molecule and every product on the surface that is given. No path to it is given, so the molecule may be held more firmly than these values and rates suggest."]}}, "SiO₂": {"cell": "1.45 nm², 101 atoms before the gas, 1×1 k-points and 540 eV", "whole_molecule": {"held_by": "1 bond between its Hf and the face's O and 2 hydrogen bonds between its O and the face's H", "shortest_distances_Å": {"its Hf to the face's O": 2.3, "its O to the face's H": 1.88}, "its_most_stretched_bond": "Hf–O, by 8%", "bader_charge_of_the_bound_molecule_e": -0.08, "binding_energy_eV": {"r²SCAN+rVV10": -1.58, "rev-vdW-DF2": -1.32, "optB88-vdW": -1.7, "HSE06-D3(BJ)": -1.44, "ωB97M-V": -1.6, "spread": "0.38 eV (24%)"}, "vibrations": "calculated", "desorption": {"log10_prefactor_per_second_at_250_C": 20.7, "log10_rate_constant_per_second": {"r²SCAN+rVV10": [3.1, 6.4, 8.7], "rev-vdW-DF2": [6.2, 9.0, 10.8], "optB88-vdW": [1.6, 5.3, 7.7], "HSE06-D3(BJ)": [4.7, 7.8, 9.8], "ωB97M-V": [2.8, 6.3, 8.6], "spread": [4.6, 3.7, 3.1]}}}, "fastest_reaction_by_r²SCAN+rVV10_at_250_C": {"equation": "O–H* + Hf(NO₃)₄ → O–Hf(NO₃)₃* + HNO₃", "sort": "exchange of its NO₃ with the face's O–H", "lengths_at_its_top_Å": {"O–H, parting": 0.97, "H–O, forming": 2.13, "Hf–O, forming": 2.3}, "reaction_energy_with_the_by_product_in_the_gas_eV": {"r²SCAN+rVV10": -0.33, "rev-vdW-DF2": -0.19, "optB88-vdW": -0.35, "HSE06-D3(BJ)": -0.32, "ωB97M-V": -0.33, "spread": "0.16 eV (48%)"}, "the_same_with_the_product_settled_to_a_lower_form_which_the_rates_do_not_use_eV": {"r²SCAN+rVV10": -0.5, "rev-vdW-DF2": -0.39, "optB88-vdW": -0.57, "HSE06-D3(BJ)": -0.51, "ωB97M-V": -0.5, "spread": "0.18 eV (36%)"}, "desorption_barrier_of_the_by_product_eV": {"r²SCAN+rVV10": 0.69, "rev-vdW-DF2": 0.54, "optB88-vdW": 0.64, "HSE06-D3(BJ)": 0.54, "ωB97M-V": 0.65, "spread": "0.15 eV (22%)"}, "vibrations": "calculated", "log10_prefactor_per_second_at_250_C": 14.6}}}, "inhibitor_on_the_clean_surfaces": {"W(110)": {"cell": "1.13 nm², 64 atoms before the gas, 3×3 k-points and 510 eV", "whole_molecule": {"held_by": "10 bonds between its C and the face's W and 1 bond between its N and the face's W", "shortest_distances_Å": {"its C to the face's W": 2.19, "its N to the face's W": 2.28}, "its_most_stretched_bond": "C–C, by 6%", "bader_charge_of_the_bound_molecule_e": -1.12, "binding_energy_eV": {"r²SCAN+rVV10": -3.68, "rev-vdW-DF2": -3.2, "optB88-vdW": -2.91, "spread": "0.77 eV (21%)"}, "vibrations": "calculated", "desorption": {"log10_prefactor_per_second_at_250_C": 19.5, "log10_rate_constant_per_second": {"r²SCAN+rVV10": [-24.6, -16.1, -10.4], "rev-vdW-DF2": [-18.8, -11.5, -6.5], "optB88-vdW": [-15.3, -8.7, -4.2], "spread": [9.3, 7.4, 6.2]}}}, "fastest_reaction_by_r²SCAN+rVV10_at_250_C": {"equation": "aniline → NHPh* + H*, by N–H scission", "doubts": ["Some of these results are doubtful; see the notes after them."], "sort": "scission of its N–H bond", "lengths_at_its_top_Å": {"N–H, parting": 1.38}, "bader_charge_of_the_gas's_atoms_at_its_end_e": -1.82, "reaction_energy_eV": {"r²SCAN+rVV10": -3.94, "rev-vdW-DF2": -3.4, "optB88-vdW": -3.14, "spread": "0.80 eV (20%)"}, "vibrations": "calculated", "log10_prefactor_per_second_at_250_C": 13.5, "notes_on_the_results": {"doubts": ["By r²SCAN+rVV10 at 250 °C its H could return within a second, so its rate holds only if that H is carried off.", "Its reaction energy is that of a lower form of the product, to which no way was calculated."]}}, "other_reactions": [{"equation": "aniline → C₆H₆N* + H*, by C–H scission", "r²SCAN+rVV10": {"reaction_energy_eV": -3.82}}]}, "SiO₂": {"cell": "1.45 nm², 101 atoms before the gas, 1×1 k-points and 540 eV", "whole_molecule": {"held_by": "1 hydrogen bond between its N and the face's H", "shortest_distances_Å": {"its N to the face's H": 1.73}, "bader_charge_of_the_bound_molecule_e": 0.11, "binding_energy_eV": {"r²SCAN+rVV10": -1.13, "rev-vdW-DF2": -1.03, "optB88-vdW": -1.3, "HSE06-D3(BJ)": -1.16, "ωB97M-V": -1.17, "spread": "0.27 eV (24%)"}, "vibrations": "calculated", "desorption": {"log10_prefactor_per_second_at_250_C": 17.4, "log10_rate_constant_per_second": {"r²SCAN+rVV10": [5.1, 7.5, 9.0], "rev-vdW-DF2": [6.3, 8.5, 9.9], "optB88-vdW": [3.1, 5.8, 7.7], "HSE06-D3(BJ)": [4.7, 7.2, 8.8], "ωB97M-V": [4.7, 7.1, 8.7], "spread": [3.2, 2.7, 2.2]}}}, "fastest_reaction_by_r²SCAN+rVV10_at_250_C": {"equation": "OH* + aniline → NHPh* + H₂O", "doubts": ["Some of these results are doubtful; see the notes after them."], "sort": "condensation of its N–H with the face's O–H group", "lengths_at_its_top_Å": {"N–H, parting": 1.34, "O–H, parting": 1.34, "Si–N, forming": 1.85, "H–O, forming": 1.18}, "desorption_barrier_of_the_by_product_eV": {"r²SCAN+rVV10": 0.5, "rev-vdW-DF2": 0.38, "optB88-vdW": 0.46, "HSE06-D3(BJ)": 0.39, "ωB97M-V": 0.47, "spread": "0.12 eV (24%)"}, "vibrations": "calculated", "log10_prefactor_per_second_at_250_C": 11.8, "notes_on_the_results": {"doubts": ["An approximate top stands in for its transition state, so its rate is rough.", "Its top is a saddle that a separate search of ours found, and wasn't converged again here."]}}, "other_reactions": [{"equation": "aniline → NHPh* + H*, by N–H scission, opening one of the face's Si–O bonds", "r²SCAN+rVV10": {"reaction_energy_eV": -0.46}, "notes_on_the_results": {"doubts": ["At 250 °C its product mostly falls back."]}}]}}, "inhibitor_layers": {"W(110)": {"form": "a layer of C₆H₆N from aniline, held by N–W and C–W bonds (aniline → C₆H₆N* + ½ H₂)", "molecules_in_the_cell": 4, "molecules_per_nm2": 2.7, "height_Å": 3.5, "bonds_to_the_face": {"N–W": {"for_each_molecule": 2.0, "mean_Å": 2.21}, "C–W": {"for_each_molecule": 6.0, "mean_Å": 2.4}}, "share_of_the_face_hidden_from_above": 0.9, "widest_opening_from_above_Å": 1.9, "widest_opening_with_one_missing_Å": 4.2, "energy_of_adding_the_first_eV": {"r²SCAN+rVV10": -3.16, "rev-vdW-DF2": -2.84, "optB88-vdW": -2.62, "spread": "0.54 eV (17%)"}, "loss_by_H₂O": {"equation": "C₆H₆N* + H₂O → aniline + OH*", "doubts": ["Some of these results are doubtful; see the notes after them."], "note": "In r²SCAN+rVV10 its top is crossed far faster than this, and the rate is set by the escape of what leaves.", "vibrations": "calculated", "notes_on_the_results": {"doubts": ["The layer is crowded, in that its weakest molecule gains 1.6 eV less than a lone one in r²SCAN+rVV10. Any one molecule's loss can relieve that, so a fast loss may only thin the layer."]}}}, "SiO₂": {"form": "a layer of C₆H₆N from aniline, held by N–Si bonds, in place of some of the face's OH (aniline + OH* → C₆H₆N* + H₂O)", "molecules_in_the_cell": 5, "molecules_per_nm2": 3.4, "height_Å": 3.9, "bonds_to_the_face": {"N–Si": {"mean_Å": 1.7}}, "hydrogen_bonds": {"the face's O–H to its N": {"for_each_molecule": 0.2, "mean_Å": 1.78}, "its N–H to the face's O": {"for_each_molecule": 0.2, "mean_Å": 2.17}}, "share_of_the_face_hidden_from_above": 0.81, "widest_opening_from_above_Å": 3.2, "widest_opening_with_one_missing_Å": 4.3, "energy_of_adding_the_first_eV": {"r²SCAN+rVV10": 0.11, "rev-vdW-DF2": 0.12, "optB88-vdW": -0.07, "HSE06-D3(BJ)": -0.05, "ωB97M-V": 0.0, "spread": "0.19 eV (173%)"}, "notes_on_the_results": {"doubts": ["By r²SCAN+rVV10 this form wouldn't be taken up in 100 s at 100 Pa and then stay for a second, between 100 and 300 °C, so the layer may not form.", "At 200 °C, with the inhibitor at 100 Pa and what it gives off at 0.1 Pa, this layer's free energy is about 0.4 eV a cell above that of a layer of 1 molecule, by r²SCAN+rVV10 and a lone molecule's thermal terms. So it would fill only with more of the inhibitor, or less of that gas."]}}}, "precursor_on_a_full_layer": {"W(110)": {"cell": "1.48 nm², with 136 atoms in the slab and its layer, 2×2 k-points and a cutoff of 540 eV", "doubts": ["Some of these results are doubtful; see the notes after them."], "not_searched": ["No further reaction was searched, since in the learned potential the precursor reacts freely with the face itself."], "whole_molecule": {"held_by": "the charge that it has traded with the surface, with hydrogen bonding of its O to an inhibitor's H", "shortest_distances_Å": {"its O to an inhibitor's H": 2.2}, "height_of_its_Hf_above_the_undisturbed_layer's_highest_heavy_atom_Å": 1.3, "bader_charge_of_the_bound_molecule_e": -0.59, "binding_energy_eV": {"r²SCAN+rVV10": -1.22, "rev-vdW-DF2": -1.12, "optB88-vdW": -1.43, "spread": "0.31 eV (25%)"}, "vibrations": "estimated", "desorption": {"log10_prefactor_per_second_at_250_C": 17.7, "log10_rate_constant_per_second": {"r²SCAN+rVV10": [4.4, 7.0, 8.7], "rev-vdW-DF2": [5.6, 7.9, 9.5], "optB88-vdW": [2.0, 5.0, 7.0], "spread": [3.6, 2.9, 2.5]}}}, "other_reactions": [{"equation": "Hf(NO₃)₄ → its products* (O–N parted)", "doubts": ["Some of these results are doubtful; see the notes after them."], "r²SCAN+rVV10": {"reaction_energy_eV": -5.1}, "notes_on_the_results": {"doubts": ["No barrier was found.", "That nothing hinders its way from the gas is the learned potential's finding alone.", "The search moved inhibitors by up to 1.5 Å across the face, and the energies include that. No barrier to those moves was calculated, so the layer may block more than this shows."]}}], "notes_on_the_results": {"doubts": ["The bound precursor is partly or wholly an ion, with no bond to the face or the layer. Such ions repel, so this binding holds only for about one to a cell, and doesn't show that they would fill the sites. No hybrid checked that transfer of charge, which semilocal functionals tend to overstate."]}}, "SiO₂": "It wasn't calculated, since this layer isn't shown to stay at any of these temperatures, by any of the methods."}, "precursor_on_a_layer_with_one_molecule_missing": {"W(110)": {"cell": "1.48 nm², with 123 atoms in the slab and its layer, 2×2 k-points and a cutoff of 540 eV", "not_searched": ["No further reaction was searched, since in the learned potential the precursor reacts freely with the face itself."], "whole_molecule": "No adsorbed state in which it stays whole is given.", "fastest_reaction_by_r²SCAN+rVV10_at_250_C": {"equation": "Hf(NO₃)₄ → HfN₄O₁₂*, with its ring open, where the product has changes beyond this equation (1 more N–O bond parted)", "doubts": ["Some of these results are doubtful; see the notes after them."], "sort": "scission of its N–O bond", "reaction_energy_eV": {"r²SCAN+rVV10": -9.59, "rev-vdW-DF2": -8.98, "optB88-vdW": -9.44, "spread": "0.61 eV (6%)"}, "vibrations": "estimated", "notes_on_the_results": {"doubts": ["No barrier was found on the path to its product, so its rate is an upper limit.", "That nothing hinders its way from the gas is the learned potential's finding alone.", "Other bonds changed too, or an inhibitor was pushed up, and the energies include that."]}}, "other_reactions": [{"equation": "Hf(NO₃)₄ → its products* (N–O parted)", "doubts": ["Some of these results are doubtful; see the notes after them."], "r²SCAN+rVV10": {"reaction_energy_eV": -8.72}, "notes_on_the_results": {"doubts": ["No barrier was found.", "That nothing hinders its way from the gas is the learned potential's finding alone."]}}], "notes_on_the_results": {"doubts": ["No sound bound state of the whole precursor was found, but a pose reacted as DFT relaxed it."]}}, "SiO₂": "It wasn't calculated, since this layer isn't shown to stay at any of these temperatures, by any of the methods."}, "comparison": {"about": "These are calculated steps on ideal slabs, and no forecast of whether or where a film grows, even where the methods agree. A rule that we built on such steps called 22 of 50 published cases of selective deposition rightly (44%), where always saying “no selectivity” gets 25. What follows comes from the same states as the rates above. The precursor's uptake is how often an empty site gains it for at least a second. Where the bound molecule stays that long, every collision is assumed to count, less any that a calculated saddle before that state turns back. Otherwise it's the collisions times the chance of its likeliest reaction that leaves its central atom there. It has a range where a product can fall back or carry that atom off, or where the whole molecule, if it ignored its neighbours, would fill most sites but leaves within a second, as the further step that uses that state up takes a second or no time. Where r²SCAN+rVV10 has a by-product leave within that second, its calculated exit is the further step, and gives no range. By our own criterion the inhibitor stays where a lone molecule takes the layer's form within 100 s at 100 Pa, and then can't return to the gas within a second. A form that loses an H to a metal, or an acidic one to a bare metallic nitride's N or a metal's adsorbed O (whose hop to the metal is assumed), stays instead unless it's over 0.2 eV uphill in free energy, with that H adsorbed or gone as H₂ at 0.1 Pa, and always where we lack the H's energy. The layer is then taken to be complete, unless heat removes one of its molecules, or takes one over the top of a scission on a metal (other than a β hydrogen's), within a second, which may only thin it, and the precursor then has no rate. Nor has it where a form that wouldn't last crosses such a top, or loses one of two fragments other than H, sooner than it returns to the gas. Otherwise, where no form stays the surface is taken to be clean, though a few molecules may still break there, and where only another form does, whose layer wasn't calculated, the precursor has no rate. A layer is full by our own cut-off on what a further molecule gains, and a missing molecule's site is as it was before the inhibitor came. Further bonds, cross-links and reactions of a molecule's leftover ligands are left out, and only a few sorts of loss were searched. A form that has given off a by-product is assumed not to return, though on a hydroxylated oxide it might, by taking a neighbouring OH's proton.", "the_inhibitor's_fate": {"W(110)": {"note": "These leave out its decomposition, which has no calculated rate.", "r²SCAN+rVV10": ["stays unless it decomposes", "stays unless it decomposes", "stays unless it decomposes"], "rev-vdW-DF2": ["stays unless it decomposes", "stays unless it decomposes", "stays unless it decomposes"], "optB88-vdW": ["stays unless it decomposes", "stays unless it decomposes", "stays unless it decomposes"]}, "SiO₂": {"r²SCAN+rVV10": ["reacts too slowly to stay", "reacts too slowly to stay", "reacts too slowly to stay"], "rev-vdW-DF2": ["reacts too slowly to stay", "reacts too slowly to stay", "reacts too slowly to stay"], "optB88-vdW": ["reacts too slowly to stay", "reacts too slowly to stay", "reacts too slowly to stay"], "HSE06-D3(BJ)": ["reacts too slowly to stay", "reacts too slowly to stay", "reacts too slowly to stay"], "ωB97M-V": ["reacts too slowly to stay", "reacts too slowly to stay", "reacts too slowly to stay"]}}, "log10_of_the_precursor's_uptake_on_W(110)_over_that_on_SiO₂": {"without the inhibitor": {"r²SCAN+rVV10": ["0.0 to 1.8", 2.6, 3.2], "rev-vdW-DF2": [4.7, 5.0, 5.2], "optB88-vdW": ["0.0 to 1.5", 2.4, 3.0], "spread": [4.7, 2.6, 2.2]}}, "at_250_C": {"the inhibitor": "By r²SCAN+rVV10, on W(110) the inhibitor stays unless it decomposes, and on SiO₂ it reacts too slowly to stay. On W(110) no rate is given for the layer's loss by heat. On SiO₂ the inhibitor would react in about 10^4.9 s, so a longer dose or a slightly lower barrier would leave some of it. On SiO₂ the inhibitor's own barrier is rough, as its top is no saddle.", "without the inhibitor": "By r²SCAN+rVV10, on W(110) the precursor is taken up by reacting (Hf(NO₃)₄ → HfN₃O₁₀* + O* + NO*, in which further bonds part too), at about 10^4 s⁻¹. On W(110) DFT didn't search for a barrier on the way to that path's start, so the rate may be too high. On SiO₂ the precursor is taken up by reacting (O–H* + Hf(NO₃)₄ → O–Hf(NO₃)₃* + HNO₃), at about 10^1 s⁻¹. Its calculated uptake is at least tenfold faster on W(110) by all 3 methods. It's over 1 s⁻¹ on both by r²SCAN+rVV10 and optB88-vdW."}}, "run_times": {"about": "Measured hours of all the calculations that this pair draws on, most of which other records share. A card is a GPU.", "programs": ["dft", "dft", "PET-MAD-S 1.6.0", "simple-dftd3 1.7"], "r²SCAN+rVV10": {"core_hours": 1131.54, "card_hours": 0.17}, "rev-vdW-DF2": {"core_hours": 119.77}, "optB88-vdW": {"core_hours": 138.9}, "HSE06-D3(BJ)": {"core_hours": 3.68, "card_hours": 0.12}, "ωB97M-V": {"core_hours": 16.13, "card_hours": 0.25}, "searches, and other runs": {"core_hours": 426.2, "card_hours": 0.23}}}